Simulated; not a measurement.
{"formula": "Rb3Ba2NpSe6", "space_group": "C2/m", "property": "relaxed structure and formation energy", "method": {"name": "r²SCAN+rVV10", "program": "dft", "known_error": "On compounds of Pa to Cm in our tests, with or without rVV10, it missed over 50 measured formation enthalpies by 0.07 to 0.08 eV per atom and 147 volumes by 2.2% on average."}, "notes": ["A learned potential took the relaxation's first steps, and DFT finished it. No distortion of lower symmetry was looked for, except any that an order of spins or orbitals brings, so the crystal may be unstable against one.", "The values with spin–orbit coupling rest on a further run, with no atom moved and the spins started along c. All the others leave it out. With Pa to Cm we haven't tested the coupling's effect on the formation energy against measurement, and it can differ much between functionals and between programs.", "The hull is built from a list of measured and predicted phases of these elements, in the same method. Most of those were relaxed by a learned potential and then loosely by DFT, which in a few left the potential's cell as it was.", "In our tests the cohesive energies of Th to Cm missed by up to 1 eV per atom.", "A label such as Rb1 counts that element's sites, in the structure's order.", "The formation energy is relative to bcc Rb, bcc Ba, α-Np and trigonal Se.", "Our list of phases has no other structure of this formula, so none was compared.", "A partly filled 5f shell has several states in r²SCAN, and a calculation can end in one that is up to 0.1 eV per atom above the lowest, with another gap and another ranking of the magnetic orders.", "The moments on neptunium are the spins alone, without the orbital moment, which opposes the spin and is usually as large or larger. The real moments on neptunium, and their order, may be quite different, or they may vanish.", "Neptunium has no stable isotope, so this crystal is radioactive.", "r²SCAN+rVV10 can choose the wrong magnetic order, or give one to a crystal that really has none."], "caution": "Some of these results are doubtful; see the notes after them.", "values": {"formation_energy_eV_per_atom": -1.756, "energy_above_hull_meV_per_atom": 31, "cohesive_energy_eV_per_atom": 4.09, "band_gap_eV": 0.73, "gap_is_direct": false, "least_direct_gap_eV": 0.74, "density_g_per_cm3": 4.89, "volume_Å3_per_atom": 35.16, "magnetic_order": "antiferromagnetic", "kind_of_order_is_decided_in_this_method": true, "net_moment_μB_per_formula_unit": 0.0, "formation_energy_with_spin_orbit_eV_per_atom": -1.762, "band_gap_with_spin_orbit_eV": 0.64, "dimensions_of_bonding": 3, "is_polar": false, "nearest_neighbours_Å": {"Np–Se": 2.78, "Ba–Se": 3.24, "Rb–Se": 3.38}, "neighbours": {"Rb1": "6 Se (4 at 3.38 and 2 at 3.79 Å) [RbSe₆ octahedron, uneven bonds, angles 73 to 107°]", "Rb2": "6 Se (2 at 3.40, 2 at 3.43 and 2 at 3.68 Å) [RbSe₆ octahedron, angles 71 to 102°]", "Ba": "6 Se (2 at 3.24, 2 at 3.25 and 2 at 3.26 Å) [BaSe₆ octahedron, angles 75 to 98°]", "Np": "6 Se (2 at 2.78 and 4 at 2.81 Å) [NpSe₆ octahedron]", "Se1": "1 Np at 2.78 Å, 2 Ba at 3.26 Å and 3 Rb (2 at 3.43 and 1 at 3.79 Å)", "Se2": "1 Np at 2.81 Å, 2 Ba at 3.24 and 3.25 Å and 3 Rb (1 at 3.38, 1 at 3.40 and 1 at 3.68 Å)"}, "lowest_mixture_of_other_formulas": [{"formula": "Rb2NpSe3", "space_group": "C2/m", "share_of_atoms": 0.5, "formation_energy_eV_per_atom": -1.604, "structure_is_from": "Alexandria"}, {"formula": "BaSe", "space_group": "Fm-3m", "share_of_atoms": 0.333, "formation_energy_eV_per_atom": -2.395, "structure_is_from": "the Materials Project"}, {"formula": "Rb2Se2", "space_group": "Pbam", "share_of_atoms": 0.167, "formation_energy_eV_per_atom": -1.117, "structure_is_by_analogy": true}], "energy_above_that_mixture_meV_per_atom": 31}, "structure": {"cell": {"a": 7.907, "b": 13.716, "c": 8.228, "beta": 109.01}, "sites": [["Rb", "2a", 0, 0, 0], ["Rb", "4g", 0, 0.326, 0], ["Ba", "4h", 0, 0.1662, 0.5], ["Np", "2d", 0, 0.5, 0.5], ["Se", "4i", 0.2827, 0, 0.7065], ["Se", "8j", 0.214, 0.3541, 0.7059]], "relaxed_in": "r²SCAN+rVV10", "before_relaxation": {"source": "a calculated one from the Alexandria database", "space_group": "C2/m", "cell": {"a": 8.008, "b": 13.846, "c": 8.392, "beta": 108.82}, "sites": [["Rb", "2a", 0, 0, 0], ["Rb", "4g", 0, 0.3299, 0], ["Ba", "4h", 0, 0.1665, 0.5], ["Np", "2d", 0, 0.5, 0.5], ["Se", "4i", 0.2819, 0, 0.7019], ["Se", "8j", 0.2123, 0.3558, 0.7037]]}}, "notes_on_the_results": {"notes": ["Through its 6 Se, Ba shares edges with 3 Ba and 3 Np. Through its 6 Se, Np shares edges with 6 Ba. That count leaves out Rb.", "The relaxed crystal is itself among the listed phases, one from Alexandria.", "In its magnetic order, a distortion strains the crystal by up to 0.4% and shifts atoms by up to 0.01 Å, which is averaged out in the structure that is given.", "Its gap is called direct or indirect in the zone of the magnetic cell, which is twice as large as the crystal's primitive cell and folds its bands. r²SCAN puts the filled 5f levels of neptunium too high and the empty ones too low, so the real gap may be much wider than r²SCAN's."]}, "run_times": {"relaxation_and_ground_state": ["The learned potential PET-OMat, first guess at the structure, which DFT may not use (12 atoms): 11 s on 4 vCPUs (AMD EPYC).", "r²SCAN+rVV10 single point, 2 runs (12 atoms): 45 s (45 k-points, light settings) and 4.6 min (3×3×3 k-mesh, spin-polarised) on 4 vCPUs (Intel Xeon).", "r²SCAN+rVV10 single point, 11 runs (spin-polarised): from 26 s (12 atoms, 45 k-points, light settings) to 4.0 min (24 atoms, 24 k-points, light settings) on 16 vCPUs, summing to 15 min.", "r²SCAN+rVV10 relaxation, 5 runs (spin-polarised): from 1.9 min (12 atoms, 96 k-points, 2 steps) to 5.1 min (24 atoms, 32 k-points, 6 steps) on 16 vCPUs (AMD EPYC), summing to 15 min.", "r²SCAN+rVV10 single point with band energies, 3 runs (24 atoms, spin-polarised): from 3.4 min (48 k-points, bands at 69 k-points) to 8.0 min (18 k-points, bands at 12 k-points) on 16 vCPUs, summing to 15 min.", "r²SCAN+rVV10+SOC single point with band energies (24 atoms, 18 k-points, bands at 12 k-points): 23 min on 16 vCPUs (Intel Xeon).", "Together these used 19 vCPU-hours."]}}